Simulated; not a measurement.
{"formula": "Ag2ZnSn", "space_group": "P4/mmm", "property": "relaxed structure and formation energy", "method": {"name": "r²SCAN", "program": "dft", "known_error": "On alloys and other crystals with few anions or none in our tests, it missed measured formation enthalpies by 0.05 eV per atom and volumes by 1.5% on average. Its competing phases and elements may have used any of our builds. Put on one zero, their energies agreed within 0.13 meV per atom in nine of ten, but about one magnetic run in fifty ended in another state."}, "notes": ["A learned potential took the relaxation's first steps, and DFT finished it. No distortion of lower symmetry was looked for, except any that an order of spins or orbitals brings, so the crystal may be unstable against one.", "The values with spin–orbit coupling rest on a further run, with no atom moved. All the others leave it out.", "The hull is built from a list of measured and predicted phases of these elements, in the same method. Most of those were relaxed by a learned potential and then loosely by DFT, which in a few left the potential's cell as it was.", "In our tests the cohesive energies of 22 transition metals missed by 0.4 eV per atom on average, and a compound carries its elements' errors in proportion.", "The states at the Fermi level are averaged over about 0.1 eV.", "The formation energy is relative to fcc Ag, hcp Zn and grey Sn.", "Our list of phases has no other structure of this formula, so none was compared.", "r²SCAN puts grey tin, the reference for Sn, about 0.1 eV per atom too far below white tin, the metal (against the real difference in Mehl et al., arXiv:2010.07168). So a metal's formation energy can be about 0.1 eV too high for each Sn atom, as our fit to measured intermetallics also finds, with a wide scatter. That changes its energy above the hull only where elemental Sn is a competing phase."], "caution": "Some of these results are doubtful; see the notes after them.", "values": {"formation_energy_eV_per_atom": 0.094, "energy_above_hull_meV_per_atom": 122, "cohesive_energy_eV_per_atom": 2.52, "band_gap_eV": 0.0, "states_at_fermi_level_per_eV_per_atom": 0.32, "unenhanced_sommerfeld_coefficient_mJ_per_K2_per_mol_of_atoms": 0.74, "density_g_per_cm3": 8.79, "volume_Å3_per_atom": 18.88, "magnetic_order": "none", "formation_energy_with_spin_orbit_eV_per_atom": 0.096, "band_gap_with_spin_orbit_eV": 0.0, "states_at_fermi_level_with_spin_orbit_per_eV_per_atom": 0.32, "dimensions_of_bonding": 3, "is_polar": false, "nearest_neighbours_Å": {"Ag–Zn": 2.75, "Sn–Sn": 2.98}, "neighbours": {"Ag": "4 Zn at 2.75 Å, 4 Ag at 2.98 Å and 4 Sn at 3.25 Å", "Zn": "8 Ag at 2.75 Å and 4 Zn at 2.98 Å [cuboctahedron]", "Sn": "4 Sn at 2.98 Å and 8 Ag at 3.25 Å [cuboctahedron]"}, "lowest_mixture_of_other_formulas": [{"formula": "Ag2Zn", "space_group": "P-62m", "share_of_atoms": 0.75, "formation_energy_eV_per_atom": -0.038, "structure_is_from": "Alexandria"}, {"formula": "Sn", "share_of_atoms": 0.25}], "energy_above_that_mixture_meV_per_atom": 122}, "structure": {"cell": {"a": 2.985, "c": 8.478}, "sites": [["Ag", "2g", 0, 0, 0.2085], ["Zn", "1c", 0.5, 0.5, 0], ["Sn", "1d", 0.5, 0.5, 0.5]], "relaxed_in": "r²SCAN", "before_relaxation": {"source": "a calculated one from the Alexandria database", "space_group": "P4/mmm", "cell": {"a": 3.294, "c": 7.17}, "sites": [["Ag", "2g", 0, 0, 0.2082], ["Zn", "1c", 0.5, 0.5, 0], ["Sn", "1d", 0.5, 0.5, 0.5]]}}, "notes_on_the_results": {"notes": ["In a separate calculation of its elastic constants at 0 K, a strain lowered the structure's energy, so it came out mechanically unstable. These values are for it undistorted.", "The crystal's relaxation moved far from the starting structure.", "No lower state came from starting with parallel spins."]}, "run_times": {"relaxation_and_ground_state": ["The learned potential PET-MAD, first guess at the structure, which DFT may not use (4 atoms): 16 s on 4 vCPUs (AMD EPYC).", "r²SCAN single point, 4 runs (4 atoms): from 5 s (128 k-points, spin-polarised) to 7 s (384 k-points, spin-polarised, light settings) on 4 vCPUs, summing to 25 s.", "r²SCAN relaxation, 2 runs (4 atoms, 486 k-points): 6 s (2 steps) and 16 s (9 steps) on 4 vCPUs.", "r²SCAN relaxation (4 atoms, 2,700 k-points, 9 steps): 13 s on 16 vCPUs (AMD EPYC).", "r²SCAN single point with band energies (4 atoms, 588 k-points, bands at 278 k-points): 7 s on 4 vCPUs (Intel Xeon).", "r²SCAN single point with density of states (4 atoms, 2,000 k-points): 26 s on 4 vCPUs (AMD EPYC).", "r²SCAN+SOC single point with density of states (4 atoms, 2,000 k-points): 10 s on 16 vCPUs (AMD EPYC).", "Together these used 13 vCPU-minutes."]}}